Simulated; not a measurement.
{"formula": "RuGe", "space_group": "P2_13", "property": "surface energy and band edges", "of": {"face": "(1 1 1)", "terminations": ["Ge, with Ru at 0.35 Å beneath it as cut", "3 Ru, with 3 Ge at 0.82 Å beneath it as cut"]}, "method": {"name": "r²SCAN on a slab, with HSE06 for the band edges that are marked so", "program": "dft", "known_error": "In our tests on ten faces, ionisation energies were on average 0.4 eV off in HSE06 and 0.8 in r²SCAN, and up to 1.1 and 1.7 too low (MgO), and seven faces' affinities 0.3 and 0.4 eV off on average, and up to 0.9 and 1.2; the surface energy is untested."}, "notes": ["The band edges given are the crystal's own.", "The surface stress is rough: in our test on one face of a metal, it went from 0.8 to 1.9 N/m with the mesh and the thickness.", "The cut breaks 31.9 Ru–Ge (2.45 to 2.80 Å) and 14.7 Ru–Ru (2.97 Å) bonds per nm², for the two new faces together.", "The slab's two sides differ, so its energy and stress are their means, and any pair of numbers is in the order of the terminations.", "The slab is bare and stoichiometric. A learned potential (PET-OMat) chose its cut and starting positions, from which r²SCAN relaxed it, with its middle held. A reconstruction may have been missed.", "The remaining notes are on the crystal's structure and ground state.", "In an intermetallic compound, boride, carbide or silicide of a transition metal, the gap in r²SCAN can be too wide as well as too narrow."], "caution": "Some of these results are doubtful; see the notes after them.", "values": {"mean_surface_energy_J_per_m2": 1.92, "ionisation_energy_eV": [4.56, 4.57], "electron_affinity_eV": [4.37, 4.38], "ionisation_energy_hse06_eV": [4.53, 4.62], "electron_affinity_hse06_eV": [3.92, 4.0], "work_function_eV": [4.61, 4.62], "mean_tensile_surface_stress_averaged_over_directions_N_per_m": 0.7, "outer_atoms_move_out_from_slab_middle_A": [{"Ge": 0.06}, {"Ru": -0.23}]}, "structure": {"cell": {"a": 4.854}, "sites": [["Ru", "4a", 0.3727, 0.3727, 0.3727], ["Ge", "4a", 0.6639, 0.6639, 0.6639]], "relaxed_in": "r²SCAN", "starting_structure": "a calculated one from the Materials Project", "slab": {"atoms": 48, "thickness_A": 16.8, "surface_cell": {"a": 6.86, "b": 6.86, "gamma": 60.0}}}, "ground_state": {"method": "r²SCAN", "program": "dft", "energy_above_hull_meV_per_atom": 7, "magnetic_order": "none"}, "notes_on_the_results": {"notes": ["The slab has next to no gap, because its faces have states of their own or charge passes between them. Moments or a larger reconstruction could open a gap and lower the energy.", "The band edges in HSE06 rest on its gap for the crystal, of 0.61 eV. In our tests on eight semiconductors of Ru or Ir, HSE06's gaps were 0.3 eV wider than measured on average, and r²SCAN's were the nearer in six.", "HSE06 was run on a mesh that is coarse for a slab with no gap, so its band edges are less sure.", "Another cut of this face gives 1.9 J/m², as the mean of its two sides.", "The remaining notes are on the crystal's structure and ground state.", "Learned potentials relaxed some other structures of this formula and put them higher, and DFT didn't calculate them, so one may still be lower."]}, "run_times": {"this_property": ["The learned potential PET-OMat, first guess at the structure, which DFT may not use (8 atoms): 14 s on 4 vCPUs (AMD EPYC).", "The learned potential PET-OMat, screening and relaxations of candidate slabs, 3 runs (at most 128 atoms): from 31 s (1 face) to 2.1 min (8 faces) on 16 vCPUs (AMD EPYC), summing to 3.6 min.", "r²SCAN relaxation in a fixed cell, 12 runs (cell with vacuum): from 42 s (32 atoms, 16 k-points, 4 steps) to 25 min (40 atoms, 48 k-points, 9 steps) on 16 vCPUs, summing to 50 min.", "r²SCAN single point, 12 runs (cell with vacuum): from 24 s (32 atoms, 64 k-points) to 6.7 min (40 atoms, 144 k-points) on 16 vCPUs (AMD EPYC), summing to 18 min.", "r²SCAN single point, 8 runs: from 59 s (24 atoms, 15 k-points, cell with vacuum) to 3.8 min (8 atoms, 1,824 k-points) on 4 vCPUs (AMD EPYC), summing to 14 min.", "HSE06 single point with band energies, 4 runs (8 atoms, 128 k-points): from 23 s (bands at 2 k-points) to 2.1 min (bands at 15 k-points) on 16 vCPUs, summing to 5.9 min.", "r²SCAN single point with band energies, 2 runs (8 atoms, bands at 1 k-point): 3 s (128 k-points) and 15 s (250 k-points) on 4 vCPUs (AMD EPYC).", "r²SCAN single point with band energies, 2 runs (48 atoms, 64 k-points, bands at 8 k-points, cell with vacuum): 1.7 to 4.9 min each on 16 vCPUs (AMD EPYC).", "HSE06 single point, 4 runs (cell with vacuum): from 11 min (24 atoms, 15 k-points) to 17 min (32 atoms, 9 k-points) on 16 vCPUs, summing to 54 min.", "Together these used 38 vCPU-hours.", "These runs were for 4 cuts of its faces together."]}}